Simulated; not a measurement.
{"formula": "TlCrTe2", "space_group": "P-3m1", "property": "surface energy and work function", "of": {"face": "(0 0 0 1)", "termination": "half a plane of Tl, with Te at 2.48 Å beneath it as cut"}, "method": {"name": "r²SCAN+rVV10 on a slab", "program": "dft", "known_error": "In our r²SCAN tests on four faces of Fe and Ni, work functions were 0.25 to 1.0 eV too low, and Fe's mean surface energy matched measurement; other magnets' are untested."}, "notes": ["The slab was started in the crystal's magnetic order, and no other was tried at the face.", "The surface stress is rough: in our test on one face of a metal, it went from 0.8 to 1.9 N/m with the mesh and the thickness.", "The moments are sizes, for each element's outermost atoms, however deep those lie. Each is within a sphere whose radius is about 0.4 of its atom's shortest bond, so a change in that bond at the face changes the value by that alone.", "The cut leaves half of one plane on each side, and a face that ends in a whole plane can have very different values.", "The cut breaks 20.8 Tl–Te (3.42 Å) bonds per nm², for the two new faces together.", "The slab is bare and stoichiometric. A learned potential (PET-OMat) chose its cut and starting positions, from which r²SCAN+rVV10 relaxed it. A reconstruction may have been missed, and no other thickness was tried.", "The values leave out spin–orbit coupling.", "The remaining notes are on the crystal's structure and ground state.", "r²SCAN+rVV10 can give a metal moments that are too large, or that the real one lacks, and can choose the wrong order."], "caution": "Some of these results are doubtful; see the notes after them.", "values": {"surface_energy_J_per_m2": 0.34, "work_function_eV": 3.39, "tensile_surface_stress_averaged_over_directions_N_per_m": 0.3, "outer_atoms_move_out_from_slab_middle_A": {"Tl": -0.36}, "moment_within_spheres_of_topmost_atoms_μB": {"Cr": 3.24}, "their_moment_within_spheres_in_the_crystal_μB": {"Cr": 3.25}}, "structure": {"cell": {"a": 4.078, "c": 7.891}, "sites": [["Tl", "1a", 0, 0, 0], ["Cr", "1b", 0, 0, 0.5], ["Te", "2d", "1/3", "2/3", 0.3153]], "relaxed_in": "r²SCAN+rVV10", "starting_structure": "a calculated one from the Materials Project", "slab": {"atoms": 32, "thickness_A": 31.6, "surface_cell": {"a": 4.08, "b": 7.06, "gamma": 90.0}}}, "ground_state": {"method": "r²SCAN+rVV10", "program": "dft", "energy_above_hull_meV_per_atom": 0, "magnetic_order": "antiferromagnetic", "kind_of_order_is_decided_in_this_method": false}, "notes_on_the_results": {"notes": ["The atoms of so soft a crystal can stay where the learned potential left them, with forces under the limit, so the outer atoms' moves are unsure.", "The remaining notes are on the crystal's structure and ground state.", "The magnetic order is undecided, since the lowest states are too close to rank with confidence."]}, "run_times": {"this_property": ["The learned potential PET-OMat, first guess at the structure, which DFT may not use (16 atoms): 10 s on 4 vCPUs (Intel Xeon).", "The learned potential PET-OMat, screening and relaxations of candidate slabs, 3 runs (at most 96 atoms): from 51 s (1 face) to 3.9 min (13 faces) on 16 vCPUs (AMD EPYC), summing to 6.1 min.", "r²SCAN+rVV10 relaxation in a fixed cell, 4 runs (spin-polarised, cell with vacuum): from 2.2 min (48 atoms, 18 k-points, 5 steps) to 8.9 min (64 atoms, 18 k-points, 5 steps) on 16 vCPUs (AMD EPYC), summing to 18 min.", "r²SCAN+rVV10 single point, 7 runs (spin-polarised): from 81 s (32 atoms, 336 k-points) to 7.0 min (64 atoms, 28 k-points, cell with vacuum) on 16 vCPUs (AMD EPYC), summing to 18 min.", "Together these used 11 vCPU-hours.", "These runs were for 4 cuts of its faces together."]}}